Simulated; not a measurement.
{"formula": "Cd2BeO3", "space_group": "Cmc2_1", "property": "surface energy and band edges", "of": {"face": "(1 1 0)", "terminations": ["O, with Cd at 0.13 Å beneath it as cut", "CdBeO, with O at 0.36 Å beneath it as cut"]}, "method": {"name": "r²SCAN on a slab, with HSE06 for the band edges that are marked so", "program": "dft", "known_error": "In our tests on ten faces, ionisation energies were on average 0.4 eV off in HSE06 and 0.8 in r²SCAN, and up to 1.1 and 1.7 too low (MgO), and seven faces' affinities 0.3 and 0.4 eV off on average, and up to 0.9 and 1.2; the surface energy is untested."}, "notes": ["The cut breaks 10.4 Cd–O (2.18 to 2.21 Å) and 3.5 Be–O (1.67 Å) bonds per nm², for the two new faces together.", "The slab's two sides differ, so its energy and stress are their means, and any pair of numbers is in the order of the terminations.", "The slab is bare and stoichiometric. A learned potential (PET-OMat) chose its cut and starting positions, from which r²SCAN relaxed it, with its middle held. A reconstruction may have been missed.", "The remaining notes are on the crystal's structure and ground state.", "The gap of an oxide of Zn, Cd, In or tetravalent Sn in r²SCAN is often half the real one."], "values": {"mean_surface_energy_J_per_m2": 1.0, "ionisation_energy_eV": [5.58, 5.82], "electron_affinity_eV": [4.4, 4.63], "ionisation_energy_hse06_eV": [6.13, 6.44], "electron_affinity_hse06_eV": [3.99, 4.3], "mean_tensile_surface_stress_averaged_over_directions_N_per_m": 0.8, "outer_atoms_move_out_from_slab_middle_A": [{"O": -0.02}, {"Be": -0.39, "Cd": -0.05, "O": 0.0}]}, "structure": {"cell": {"a": 10.066, "b": 5.78, "c": 4.972}, "sites": [["Cd", "8b", 0.1554, 0.186, 0], ["Be", "4a", 0, 0.3484, 0.4795], ["O", "4a", 0, 0.4127, 0.1562], ["O", "8b", 0.1367, 0.1936, 0.5453]], "relaxed_in": "r²SCAN", "starting_structure": "a calculated one from the Alexandria database", "slab": {"atoms": 48, "thickness_A": 20.0, "surface_cell": {"a": 4.97, "b": 5.8, "gamma": 90.0}}}, "ground_state": {"method": "r²SCAN", "program": "dft", "energy_above_hull_meV_per_atom": 82, "magnetic_order": "none"}, "notes_on_the_results": {"notes": ["Another cut of this face gives 1.11 J/m²."]}, "run_times": {"this_property": ["The learned potential PET-OMat, first guess at the structure, which DFT may not use (12 atoms): 9 s on 4 vCPUs (AMD EPYC).", "The learned potential PET-OMat, screening and relaxations of candidate slabs, 3 runs (at most 128 atoms): from 61 s (1 face) to 6.8 min (13 faces) on 16 vCPUs, summing to 9.4 min.", "r²SCAN relaxation in a fixed cell, 8 runs (cell with vacuum): from 11 s (36 atoms, 12 k-points, 4 steps) to 1.7 min (144 atoms, 4 k-points, 6 steps) on 16 vCPUs (AMD EPYC), summing to 4.9 min.", "r²SCAN single point, 11 runs (cell with vacuum): from 15 s (36 atoms, 20 k-points) to 1.9 min (144 atoms, 6 k-points) on 16 vCPUs (AMD EPYC), summing to 6.3 min.", "r²SCAN single point, 6 runs: from 12 s (12 atoms, 100 k-points) to 32 s (36 atoms, 9 k-points, cell with vacuum) on 4 vCPUs (AMD EPYC), summing to 2.2 min.", "r²SCAN single point with band energies, 4 runs (cell with vacuum): from 49 s (48 atoms, 20 k-points, bands at 28 k-points) to 3.9 min (144 atoms, 6 k-points, bands at 14 k-points) on 16 vCPUs (AMD EPYC), summing to 6.7 min.", "r²SCAN single point with band energies, 2 runs (12 atoms, bands at 1 k-point): 8 s (48 k-points) and 13 s (150 k-points) on 4 vCPUs (AMD EPYC).", "HSE06 single point with band energies (12 atoms, 150 k-points, bands at 3 k-points): 26 s on 16 vCPUs (AMD EPYC).", "HSE06 single point, 4 runs (cell with vacuum): from 42 s (36 atoms, 9 k-points) to 3.6 min (96 atoms, 4 k-points) on 16 vCPUs (AMD EPYC), summing to 5.8 min.", "Together these used 9.1 vCPU-hours.", "These runs were for 4 cuts of its faces together."]}}